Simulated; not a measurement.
{"formula": "Ni3CuN", "space_group": "Pm-3m", "property": "relaxed structure and formation energy", "method": {"name": "r²SCAN", "program": "dft", "known_error": "On magnetic metals in our tests, it missed measured formation enthalpies by 0.08 eV per atom and volumes by 2% on average. Its competing phases and elements may have used one too. Put on one zero, their energies agreed within 0.13 meV per atom in nine of ten, but about one magnetic run in fifty ended in another state."}, "notes": ["A learned potential took the relaxation's first steps, and DFT finished it. No distortion of lower symmetry was looked for, except any that an order of spins or orbitals brings, so the crystal may be unstable against one.", "The hull is built from a list of measured and predicted phases of these elements, in the same method. Most of those were relaxed by a learned potential and then loosely by DFT, which in a few left the potential's cell as it was.", "In our tests the cohesive energies of 22 transition metals missed by 0.4 eV per atom on average, and a compound carries its elements' errors in proportion.", "The states at the Fermi level are averaged over about 0.1 eV.", "The formation energy is relative to ferromagnetic fcc Ni, fcc Cu and N₂ molecules.", "Our list of phases has no other structure of this formula, so none was compared.", "The relaxed crystal is itself among the listed phases, one from the Materials Project."], "caution": "Some of these results are doubtful; see the notes after them.", "values": {"formation_energy_eV_per_atom": -0.019, "energy_above_hull_meV_per_atom": 0, "cohesive_energy_eV_per_atom": 4.55, "band_gap_eV": 0.0, "states_at_fermi_level_per_eV_per_atom": 0.65, "unenhanced_sommerfeld_coefficient_mJ_per_K2_per_mol_of_atoms": 1.52, "density_g_per_cm3": 8.3, "volume_Å3_per_atom": 10.14, "magnetic_order": "ferromagnetic", "kind_of_order_is_decided_in_this_method": true, "net_moment_μB_per_formula_unit": 1.02, "dimensions_of_bonding": 3, "is_polar": false, "nearest_neighbours_Å": {"Ni–N": 1.85, "Ni–Cu": 2.62}, "neighbours": {"Ni": "2 N at 1.85 Å (180° apart), 8 Ni at 2.62 Å and 4 Cu at 2.62 Å", "Cu": "12 Ni at 2.62 Å [cuboctahedron]", "N": "6 Ni at 1.85 Å [NNi₆ octahedron]"}, "shortest_distances_of_other_pairs_Å": {"Cu–Cu": 3.7}, "lowest_mixture_of_other_formulas": [{"formula": "Ni", "share_of_atoms": 0.6}, {"formula": "N2", "space_group": "Pa-3", "share_of_atoms": 0.2, "formation_energy_eV_per_atom": -0.016, "structure_is_from": "the Materials Project"}, {"formula": "Cu", "share_of_atoms": 0.2}], "energy_above_that_mixture_meV_per_atom": -16}, "measured": ["Measured: band gap 0 eV (perovskite, a metal, no gap)."], "structure": {"cell": {"a": 3.702}, "sites": [["Ni", "3c", 0, 0.5, 0.5], ["Cu", "1a", 0, 0, 0], ["N", "1b", 0.5, 0.5, 0.5]], "relaxed_in": "r²SCAN", "before_relaxation": {"source": "a calculated one from the Materials Project", "space_group": "Pm-3m", "cell": {"a": 3.702}, "sites": [["Ni", "3c", 0, 0.5, 0.5], ["Cu", "1a", 0, 0, 0], ["N", "1b", 0.5, 0.5, 0.5]]}}, "notes_on_the_results": {"notes": ["DFT often gives a metal weak moments that the real one lacks, so this one's may not be real."]}, "run_times": {"relaxation_and_ground_state": ["r²SCAN single point, 5 runs (5 atoms): from 6 s (864 k-points, light settings) to 13 s (13×13×13 k-mesh, spin-polarised) on 4 vCPUs (AMD EPYC), summing to 40 s.", "r²SCAN relaxation (5 atoms, 686 k-points, spin-polarised, 5 steps): 12 s on 4 vCPUs (AMD EPYC).", "r²SCAN single point, 5 runs (spin-polarised, light settings): from 34 s to 2.2 min (both of those: 10 atoms, 432 k-points) on 4 vCPUs (AMD EPYC), summing to 6.8 min.", "r²SCAN single point with band energies (5 atoms, 13×13×13 k-mesh, bands at 146 k-points, spin-polarised): 18 s on 4 vCPUs (AMD EPYC).", "Together these used 32 vCPU-minutes."]}}